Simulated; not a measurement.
{"formula": "Cs2HfF6", "space_group": "P-3m1", "property": "relaxed structure and ground state", "method": {"name": "vdW-DF3-opt2", "program": "VASP 6.6.1", "in_general": "The crystal is relaxed with density functional theory in VASP, a plane-wave PAW code, using vdW-DF3-opt2, a nonlocal van der Waals functional, with spin. DFT starts from a learned potential's guess (PET-MAD or PET-OMat) where that lies near the starting structure, and from the starting structure too where the guess goes far. A few collinear magnetic orders are tried wherever a moment survives, and the relaxation keeps the starting symmetry unless such an order lowers it. All this is at 0 K, for perfectly ordered crystals, without zero-point energy, spin–orbit coupling or a Hubbard U. VASP gives the energies, forces and stresses, and our own optimiser moves the atoms and the cell, with the stress corrected for the finite cutoff."}, "values": {"volume_Å3_per_atom": 19.18, "density_g_per_cm3": 5.37, "formation_energy_eV_per_atom": -3.603, "band_gap_eV": 7.36, "least_direct_gap_eV": 7.36, "magnetic_order": "none"}, "structure": {"cell": {"a": 6.349, "c": 4.944}, "sites": [["Cs", "2d", "1/3", "2/3", 0.3005], ["Hf", "1a", 0, 0, 0], ["F", "6i", 0.1528, 0.8472, 0.7755]], "relaxed_in": "vdW-DF3-opt2", "starting_structure": "a measured one from the Crystallography Open Database", "before_relaxation": {"space_group": "P-3m1", "cell": {"a": 6.39, "c": 5}, "sites": [["Cs", "2d", "1/3", "2/3", 0.308], ["Hf", "1a", 0, 0, 0], ["F", "6i", 0.16, 0.84, 0.802]]}}, "measured": ["Measured at an unlisted temperature: a = 6.390 Å and c = 5.000 Å (Bode and Teufer, Zeitschrift für anorganische und allgemeine Chemie 283, 18, 1956; COD 1534289). The relaxed volume is 2.4% smaller. In the measured cell, the relaxed fractional coordinates put every atom within 0.16 Å of its measured place."], "notes_on_the_results": {"notes": ["Relaxed Cs₂HfF₆: space group P-3m1, 9 atoms in the primitive cell, 19.18 Å³ per atom, 5.37 g/cm³", "Neighbours: Cs has 12 F (3 at 3.08, 6 at 3.20 and 3 at 3.27 Å) [CsF₁₂ anticuboctahedron]. Hf has 6 F at 2.01 Å [HfF₆ octahedron]. F has 1 Hf at 2.01 Å and 4 Cs (1 at 3.08, 2 at 3.20 and 1 at 3.27 Å). The shortest Cs–Hf distance is 3.96 Å.", "DFT ends in this structure both from the starting structure and from a learned potential's guess.", "Formation energy: −3.603 eV per atom, from bcc Cs (space group Im-3m), hcp Hf (space group P6_3/mmc) and F₂ molecules.", "Magnetism: no moments survive from a start with parallel spins.", "Band gap (vdW-DF3-opt2): 7.36 eV, direct, at Γ. The valence bands are as high at a point near k = (0.06, 0.06, 0), to within 0.01 eV. Here k is in the reciprocal axes of the conventional cell."]}, "run_times": {"this_calculation": ["VASP, vdW-DF3-opt2 single point, 3 runs (9 atoms): from 42 s (36 k-points, spin-polarised, light settings) to 72 s (150 k-points) on 16 vCPUs, summing to 3.1 min.", "The learned potential PET-OMat, finite-difference Hessian to precondition DFT's relaxation, 2 runs (9 atoms): 9 to 10 s each on 4 vCPUs (Intel Xeon).", "VASP, vdW-DF3-opt2 relaxation, 2 runs (9 atoms, 36 k-points): 73 s (3 steps) and 1.7 min (4 steps) on 16 vCPUs.", "VASP, vdW-DF3-opt2 single point with band energies (9 atoms, 80 k-points, bands at 95 k-points): 2.4 min on 16 vCPUs (AMD EPYC).", "Together these used 2.3 vCPU-hours."]}}